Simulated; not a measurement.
{"step": "AlF* + H* → Al* + HF*", "face": "Mo(110)", "about": "Part of a network of reactions for the thermal atomic layer deposition of Mo on itself. The slab was cut from the crystal at rev-vdW-DF2's lattice (a = 3.149 Å), and is 6.7 Å thick, with its lowest 50% of atoms held. In rev-vdW-DF2's tests of this slab with Cl, CO and an adatom, a finer k-mesh than the energies' moved an energy of adsorption by up to 0.03 eV (1.5%), a wider cell (where the site was the same) by 0.02 eV (0.8%), and more held layers by 0.02 eV (0.9%), where the percentages are of those energies' mean size. ", "method": "Plane-wave PAW DFT in our DFT code. rev-vdW-DF2 made the structures and vibrations, from starts that learned potentials proposed, and r²SCAN+rVV10, optB88-vdW and RPBE are single points on those structures. optB88-vdW is close kin to rev-vdW-DF2, so their agreement shows little, and RPBE has no dispersion, so it binds large fragments too weakly. A star marks what is adsorbed. Each fragment is alone in its cell on a clean face, where a film that grows is crowded and rough. Energies are electronic, with no zero-point energy unless they say so. The slab is Mo64, with its lowest 32 atoms held, in a cell of 1.12 nm² by 27.5 Å, with a dipole correction. Its k-mesh is 2×2 shifted for structures and 3×3 for energies, which are extrapolated from a Gaussian smearing of 0.2 eV. Each energy had a search for lower electronic states. rev-vdW-DF2's also tested for a magnet, and the other methods have spin only where it found one. Wavenumbers are with the slab held still, so by the reduced mass the stretch of a bond to one of its atoms is too low, by up to about half where that atom is much the lighter. Reactants and products are each at their lowest found, and apart, from runs that aren't among those timed here. Atoms count as bonded within 1.22 times the sum of their covalent radii plus 0.1 Å, and hollows of different stacking aren't told apart.", "search": "The learned potential PET-MAD began 36 scans and 80 guesses with the bonds half made, and refined the lowest, which it also tried at 24 other places. Another learned potential climbed from 32 copies of the lowest tops. DFT tried 1 of the lowest paths, and a lower one may exist. Moves between sites and conformers are taken to be faster than the step. One calculator jumped between all these structures, which is the likely cause of any warning on its trajectory's energy.", "known_errors": ["Against 15 barriers of small molecules on Ru, Rh, Ir and NiAl, derived from measurements (three are those of functionals that match molecular beams, one of them RPBE), the mean absolute error was 0.41 eV (46% of the mean size) in rev-vdW-DF2, 0.50 (55%) in r²SCAN+rVV10, 0.35 (39%) in optB88-vdW and 0.16 (18%) in RPBE. On average rev-vdW-DF2 put the 7 from the gas 0.56 eV (77%) too low, the 5 splittings on the surface 0.29 eV (31%) too low and the 3 recombinations 0.28 eV (22%) too high. In rev-vdW-DF2, 29 differences between them of over 0.2 eV (0.87 on average) were 58% off, and 86% had the right sign. So rev-vdW-DF2 missed our pass mark (0.2 eV and 25%, with differences under 50% off and 85% right in sign). RPBE met it. Trends between faces are barely tested. No measured case had a halogen, a precursor or a large ligand, or was on Mo or a silicide.", "In all 26 whole reactions that were checked against tabulated enthalpies (of metal halides, carbonyls and RuO₄), all four methods put the way from the gaseous precursor to the film too far uphill, by a mean 1.6 to 1.9 eV a molecule (47% to 57% of the mean size). Their spread doesn't show this error, and how it's shared among the steps is unknown.", "A random 162 steps were searched again on PET-MAD alone, about three times as hard and from another seed. In rev-vdW-DF2 its top was over 0.1 eV lower (about 14% of a typical barrier) in 24, and that much higher in 11. Only 10 of the lower ones were converged saddles that lead to the products, and those were at most 0.5 eV lower.", "As a test of the program alone, VASP made r²SCAN+rVV10 single points on the same structures for 1099 steps of smaller fragments without spin. Its barriers differed from our DFT code's by a mean 0.004 eV (0.6% of their mean size), and by at most 0.03."], "outcome": "The top is a saddle that was converged on DFT's forces, with a negative curvature along its mode. DFT relaxations from its two sides gave the structures before and after it. Those could stop at 0.05 eV/Å, so either may be a shelf and no true minimum.", "top_above_the_reactants_eV": {"rev-vdW-DF2": 2.41, "r²SCAN+rVV10": 2.62, "optB88-vdW": 2.45, "RPBE": 2.35, "range": "0.27 eV, 11% of their mean size (0.21 eV without RPBE)"}, "reaction_energy_eV": {"rev-vdW-DF2": 2.34, "r²SCAN+rVV10": 2.5, "optB88-vdW": 2.39, "RPBE": 2.41, "range": "0.16 eV, 7% of their mean size (0.16 eV without RPBE)", "signs": "agree"}, "rates": {"about": "By transition-state theory, at kT/h over the highest in free energy of the top and the two sides, with no tunnelling, diffusion or count of equivalent paths. Where two fragments meet, a constant is per site, and is to be multiplied by both coverages. The adsorbate's atoms vibrate harmonically on a rigid slab, with imaginary modes and those under 50 cm⁻¹ raised to that, which understates the entropy of what is loosely bound.", "°C": [200, 300, 400], "forward": {"rev-vdW-DF2_zero_point_change_to_the_top_eV": 0.03, "rev-vdW-DF2_prefactor_over_the_top_at_300_°C_per_s": "4.0e+13", "log10_rate_constant_per_s": {"rev-vdW-DF2": [-12.5, -7.9, -4.6], "r²SCAN+rVV10": [-14.8, -9.7, -6.2], "optB88-vdW": [-13.0, -8.2, -4.9], "RPBE": [-12.4, -7.7, -4.4], "range": [2.4, 2.0, 1.8], "range_without_RPBE": [2.3, 1.8, 1.6]}}, "backward": {"rev-vdW-DF2_zero_point_change_to_the_top_eV": 0.0, "rev-vdW-DF2_prefactor_over_the_top_at_300_°C_per_s": "7.4e+12", "log10_rate_constant_per_s": {"rev-vdW-DF2": [12.2, 12.3, 12.4], "r²SCAN+rVV10": [11.6, 11.8, 12.0], "optB88-vdW": [12.2, 12.4, 12.5], "RPBE": [13.0, 13.1, 13.1], "range": [1.4, 1.3, 1.1], "range_without_RPBE": [0.6, 0.6, 0.5]}}}, "in_rev-vdW-DF2": {"apart": {"AlF*": "Al to 4 Mo", "H*": "H to 3 Mo", "Al*": "Al to 4 Mo", "HF*": "F to 1 Mo"}, "along_the_path": {"before": {"eV_against_the_top_on_the_structures_mesh": -2.36, "parting_Al1–F2_Å": 1.66, "forming_F2–H3_Å": 3.42, "bonded": "Al to 4 Mo; H to 3 Mo"}, "top": {"eV_against_the_top_on_the_structures_mesh": 0.0, "parting_Al1–F2_Å": 3.41, "forming_F2–H3_Å": 0.96, "bonded": "Al to 4 Mo"}, "after": {"eV_against_the_top_on_the_structures_mesh": -0.17, "parting_Al1–F2_Å": 3.61, "forming_F2–H3_Å": 0.99, "bonded": "Al to 4 Mo; F to 1 Mo"}}, "at_the_top": {"bonds_to_the_slab_Å": {"Al1–Mo(s)": [2.56, 2.57, 2.9, 2.93]}, "own_bonds_Å": {"F2–H3": 0.96}, "bader_charge_e": 0.38, "bader_charges_e": {"Al1": 0.52, "F2": -0.74, "H3": 0.6}, "work_function_eV": {"clean": 4.84, "with_it": 5.09}, "d_band_centre_of_the_bonded_atoms_when_clean_eV": -0.21, "largest_move_of_a_slab_atom_Å": 0.07, "wavenumbers_cm-1": "80i 21 68 99 134 204 281 439 3368", "structure_Å": "Al1 0.00 0.00 1.96; F2 -0.79 3.05 3.25; H3 -0.85 2.72 2.35; Mo(s) -0.96 -1.31 -0.02; Mo(s) -1.81 1.31 0.06; Mo(s) 1.80 -1.24 0.06; Mo(s) 0.93 1.38 0.00"}}, "notes": ["In RPBE the top lies below the reactants or the products, so the barrier is only the rise to the higher of those."], "run_times": ["a search for a fragment's poses with the learned potential PET-MAD (66 atoms): 175 s on 16 vCPUs (Intel Xeon).", "a search for a step's saddles with the learned potential PET-MAD (67 atoms): 1,667 s on 16 vCPUs (AMD EPYC).", "rev-vdW-DF2 search for a saddle and its ends in our DFT code, with the learned potential PET-MAD choosing the steps (67 atoms): 647 s on 16 vCPUs (AMD EPYC).", "rev-vdW-DF2 relaxation of a slab in our DFT code (64 atoms): 29 s on 16 vCPUs (AMD EPYC).", "rev-vdW-DF2 single point on a slab in our DFT code, with a search for lower electronic states, 3 runs (64 to 67 atoms): 26 to 991 s each on 16 vCPUs (AMD EPYC, Intel Xeon).", "r²SCAN+rVV10 single point on a slab in our DFT code, with a search for lower electronic states, 2 runs (64 to 67 atoms): 121 to 130 s each on 16 vCPUs (AMD EPYC).", "optB88-vdW single point on a slab in our DFT code, with a search for lower electronic states, 2 runs (64 to 67 atoms): 49 to 62 s each on 16 vCPUs (AMD EPYC).", "RPBE single point on a slab in our DFT code, with a search for lower electronic states, 2 runs (64 to 67 atoms): 35 to 56 s each on 16 vCPUs (AMD EPYC).", "searches for saddles and their ends with a learned potential, and not DFT (67 atoms): 30 s on one shared H100.", "rev-vdW-DF2 force constants of an adsorbate by finite differences in our DFT code (67 atoms): 385 s on 16 vCPUs (AMD EPYC)."]}